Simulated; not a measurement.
{"formula": "YbV2O6", "space_group": "C2/m", "property": "plasma frequency and Fermi velocity", "method": {"name": "r²SCAN+U (U = 1 eV on V)", "program": "The DFT code and BoltzTraP2 26.3.1", "known_error": "In our tests on 28 metals, its plasma frequencies missed the measured ones by 13% in the median and were mostly too high, most of all in the magnets Fe and FeSn, at 1.7 and 2.6 times the measured."}, "notes": ["BoltzTraP2 interpolated the bands from 684 irreducible k-points. The sums over the Fermi surface are at 300 K, without spin–orbit coupling. The plasma frequency is Drude's, unscreened. All electrons are taken to have one mean free path λ, which isn't calculated. Correlations that make electrons heavier are left out.", "These figures depend on the U, and this method can leave a real Mott insulator metallic.", "These are the figures of the magnetic order that is given, and can change much with that order.", "The remaining notes are on the crystal's structure and ground state.", "r²SCAN binds trivalent Yb too weakly, by about 0.6 eV for each Yb atom beyond its usual error, and divalent YbCl₂ by 0.4, in our tests against measurement. It also puts Yb's filled 4f levels too high, which narrows the gap of a compound of divalent Yb or closes it.", "r²SCAN+U can choose the wrong magnetic order, or give one to a crystal that really has none."], "caution": "Some of these results are doubtful; see the notes after them.", "values": {"plasma_frequency_eV": 1.2, "rms_fermi_velocity_1e5_m_per_s": 1.13, "resistivity_times_mean_free_path_1e-16_ohm_m2": 61.5, "lowest_plasma_frequency_eV": 0.07, "highest_plasma_frequency_eV": 2.08, "resistivity_times_mean_free_path_along_best_axis_1e-16_ohm_m2": 21.0, "resistivity_times_mean_free_path_along_worst_axis_1e-16_ohm_m2": null}, "structure": {"cell": {"a": 9.407, "b": 3.61, "c": 6.946, "beta": 115.1}, "sites": [["Yb", "2a", 0, 0, 0], ["V", "4i", 0.181, 0, 0.6264], ["O", "4i", 0.0259, 0, 0.6919], ["O", "4i", 0.2962, 0, 0.426], ["O", "4i", 0.3393, 0, 0.8762]], "relaxed_in": "r²SCAN+U (U = 1 eV on V)", "starting_structure": "a calculated one from the Alexandria database"}, "ground_state": {"method": "r²SCAN+U", "program": "dft", "energy_above_hull_meV_per_atom": 60, "magnetic_order": "antiferromagnetic"}, "notes_on_the_results": {"notes": ["The plasma frequency is 2.08 eV along b, 0.16 along [101] and 0.07 at 18° from [10−1], with a root mean square of 1.20. On their own k-mesh, these sums have 0.52 states per eV and atom at the Fermi level.", "The resistivity times λ is 21.0 × 10⁻¹⁶ Ω m² along b, 1500 at 2° from the normal to the bc plane and 2000 at 2° from c, with a harmonic mean of 61.5. A product of over 999 isn't given as a value, since it is only rough, and the k-mesh's noise can make it far too low.", "A plasma frequency under 0.2 eV may be mostly the k-mesh's noise.", "Its free electrons move almost only along one direction. Such a metal often opens a gap by a Peierls distortion, which needs a larger cell or less symmetry than the relaxation allows.", "The remaining notes are on the crystal's structure and ground state.", "Another structure of this formula, one built by analogy with a form of CaV₂O₆, in space group C2/m too but 18% larger in volume, lies 5 meV per atom below the crystal.", "One structure of this formula that might lie lower, YbV₂O₆ (structure by analogy, space group Pnma, with 36 atoms in its primitive cell), went uncalculated, so the energy above the hull may be too low.", "The crystal comes out as a metal with its U, which suits insulators: a U favours moments, and an order of charges or orbitals that would open a gap can be missed."]}, "run_times": {"this_property": ["r²SCAN+U single point with band energies, with its SCF unconverged, 12 runs (18 atoms, 480 k-points, spin-polarised): from 6.5 min (bands at 342 k-points) to 14 min (bands at 320 k-points) on 16 vCPUs (Intel Xeon), summing to 2.2 h.", "r²SCAN+U single point with band energies, 6 runs (18 atoms, 480 k-points, spin-polarised): from 9.7 min (bands at 96 k-points) to 13 min (bands at 342 k-points) on 32 vCPUs (Intel Xeon), summing to 67 min.", "BoltzTraP2, band interpolation and Boltzmann transport, 3 runs (18 atoms, 6 bands): from 2 s (96 irreducible k-points) to 4 s (684 irreducible k-points) on 4 vCPUs, summing to 9 s.", "Together these used 71 vCPU-hours."]}}